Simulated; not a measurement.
{"formula": "MnPt6Zn", "space_group": "P4/mmm", "property": "magnetic moments under pressure", "method": {"name": "r²SCAN, from cells of slightly less and more volume with the shape and atoms relaxed, at 0 K", "program": "dft", "known_error": "In our tests of r²SCAN on three strongly magnetic metals, the net moment's fall with pressure was within 12% of the measured one in two of them, but three times too small in YFe₂, and in 29 crystals whose d ln m/d ln V was 1 or more, another meta-GGA found no magnetic order in half, and typically differed by a factor of two in the rest."}, "notes": ["The values leave out spin–orbit coupling.", "The remaining notes are on the crystal's structure and ground state.", "r²SCAN can give a metal moments that are too large, or that the real one lacks, and can choose the wrong order."], "structure": {"cell": {"a": 3.905, "c": 7.785}, "sites": [["Mn", "1a", 0, 0, 0], ["Pt", "1c", 0.5, 0.5, 0], ["Pt", "1d", 0.5, 0.5, 0.5], ["Pt", "4i", 0, 0.5, 0.2507], ["Zn", "1b", 0, 0, 0.5]], "relaxed_in": "r²SCAN", "starting_structure": "a calculated one from the Alexandria database"}, "values": {"log_moment_slope_with_log_volume": 0.41, "hydrostatic_bulk_modulus_GPa": 231}, "ground_state": {"method": "r²SCAN", "program": "dft", "energy_above_hull_meV_per_atom": 0, "magnetic_order": "ferromagnetic"}, "notes_on_the_results": {"notes": ["With 2% less and more volume (steps of 0.02 in ln V), and the shape and atoms relaxed, in the same magnetic order, the pressure changes by +4.87 and −4.37 GPa, which is a bulk modulus of 231 GPa. Each 1% of volume changes a by 0.33% and c by 0.34%.", "The integral of the spin density's size, which is 0.62 μB per atom, changes by −0.83% when squeezed and by +0.83% when stretched, so d ln m/d ln V is 0.41. The net moment changes by −0.036 and +0.037 μB per formula unit."]}, "run_times": {"this_property": ["r²SCAN relaxation in a fixed cell, 7 runs (8 atoms, 810 k-points, spin-polarised): from 7 s to 30 s (both of those: 1 step) on 16 vCPUs, summing to 2.4 min."]}}